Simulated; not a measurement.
{"formula": "Cs4Pa3PuS12", "space_group": "Im-3m", "property": "band gap", "method": {"name": "HSE06, without phonons or spin–orbit coupling", "program": "dft", "known_error": "In our tests HSE06 left no gap in two magnets that are measured to have one of about 1 eV or more."}, "notes": ["The calculation keeps the crystal's symmetry, so it could miss a gap that needs orbitals or charges to order, or atoms to pair.", "The remaining notes are on the crystal's structure and ground state.", "Few compounds of Pa have been made, so a missing competing phase is likelier than usual.", "A partly filled 5f shell has several states in r²SCAN, and a calculation can end in one that is up to 0.1 eV per atom above the lowest, with another gap and another ranking of the magnetic orders.", "r²SCAN puts the filled 5f levels of plutonium too high and the empty ones too low, so the real gap may be much wider than r²SCAN's.", "r²SCAN+rVV10 can choose the wrong magnetic order, or give one to a crystal that really has none."], "caution": "Some of these results are doubtful; see the notes after them.", "values": {"band_gap_eV": 0.0}, "structure": {"cell": {"a": 10.499}, "sites": [["Cs", "8c", 0.25, 0.25, 0.25], ["Pa", "6b", 0, 0.5, 0.5], ["Pu", "2a", 0, 0, 0], ["S", "12d", 0.25, 0, 0.5], ["S", "12e", 0.2495, 0, 0]], "relaxed_in": "r²SCAN+rVV10", "starting_structure": "a calculated one from the Alexandria database"}, "ground_state": {"method": "r²SCAN+rVV10", "program": "dft", "energy_above_hull_meV_per_atom": 42, "band_gap_eV": 0.18, "magnetic_order": "antiferromagnetic", "kind_of_order_is_decided_in_this_method": false}, "notes_on_the_results": {"notes": ["HSE06 closes the semilocal gap, though in our runs on magnetic salts it nearly always widened so narrow a gap, so its electrons may have settled in another state.", "The valence and conduction bands overlap, by at least 0.57 eV.", "The remaining notes are on the crystal's structure and ground state.", "The ground state's moments on plutonium are the spins alone, without the orbital moments that spin–orbit coupling brings. The real moments on plutonium, and their order, may be quite different, or they may vanish."]}, "run_times": {"this_property": ["HSE06 single point with band energies, with its SCF unconverged (40 atoms, 4 k-points, bands at 4 k-points, spin-polarised): 2.0 min on 32 vCPUs (AMD EPYC).", "HSE06 single point with band energies, 4 runs (40 atoms, 4 k-points, bands at 4 k-points, spin-polarised): 15 min to 2.4 h each on 32 vCPUs (Intel Xeon), summing to 3.4 h.", "PBEsol+U single point, 3 runs (40 atoms, 3 k-points, spin-polarised): 2.1 to 4.9 min each on 4 vCPUs (Intel Xeon), summing to 9.4 min.", "PBEsol+U single point (40 atoms, 3 k-points, spin-polarised): 3.8 min on 16 vCPUs (Intel Xeon).", "PBEsol+U search for the lowest filling of the orbitals (40 atoms, 3 k-points, spin-polarised, light settings): 11 min on 16 vCPUs (Intel Xeon).", "Together these used 116 vCPU-hours."]}}